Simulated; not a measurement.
{"material": "AlN with Mg on 4.17% of the cation sites and V on 2.08% of the cation sites, stress-free", "series": ["AlN with 2 Mg on cation sites and 1 X on cation sites, in a cell of 48 formula units, stress-free: the element X changes", "AlN with 2 X on cation sites and 1 V on cation sites, in a cell of 48 formula units, stress-free: the element X changes", "AlN with 2n Mg on cation sites and n V on cation sites, in a cell of 48 formula units, stress-free: the number n changes"], "method": "Plane-wave PAW DFT in our DFT code, with static nuclei, in a neutral periodic cell of 48 formula units, Al45Mg2VN48. Structures were searched with the learned potential PET-MAD, which also proposed the steps, and relaxed on r²SCAN+rVV10's forces at the k-point (¼, ¼, ¼). Values in r²SCAN, PBEsol and LDA are each relaxed again in that functional, on its own lattice, and HSE06's are single points on the r²SCAN+rVV10 structures. Energies, gaps and charges are taken on four k-points that include Γ, after a search for lower electronic states, which also tries spin in the main method, and in the others if the gap is narrow. A gap is between the last filled and the first empty level there, a defect's included. The smooth cutoff is centred at 570 eV, or 510 eV in HSE06. The cell's size and c/a are free, and it keeps its hexagonal or cubic shape. The cations are in one fixed quasi-random arrangement. Coordinations are Hoppe's effective ones, with their weighted bond lengths. The layered structure is the wurtzite's own cell, relaxed with each column's mean buckling held at zero, so it needn't be a minimum. Rock salt and zinc blende have a quasi-random arrangement of their own. Two cells' levels are lined up by the mean electrostatic potential at their N atoms. There is no vibrational, surface or interface energy.", "known_errors": ["The checks against measurements give mean differences, for r²SCAN+rVV10 unless another method is named. Our marks were set beforehand. A value's is in brackets, and changes between compositions or stresses have to be within 50% of their size, with 80% going the right way.", "The lattice constant a, against AlScN and GaScN films: 0.8% off on 13 values (mark 1%); the changes are 31% off; 9 of 9 go the right way. This met our marks.", "The ratio c/a, against AlScN, AlBN, GaScN and ZnMgO films: 0.9% off on 20 values (mark 1.5%); the changes are 33% off; 12 of 12 go the right way. This met our marks.", "The HSE06 gap, against AlScN, AlBN, AlYN and ZnMgO films: 12% off on 13 values (mark 10%); the changes are 39% off; 7 of 8 go the right way. This missed our marks.", "The dopant's share past which rock salt is lower than wurtzite, against where it first appears in films: 33% off on 4 values (mark 25%). This missed our marks. It's 49% against 35 to 40% in AlScN, 37% against 58% in ZnMgO, and 19% against 30% in AlCrN.", "Other dopants weren't checked, nor the effects of vacancies or strain.", "VASP's r²SCAN+rVV10 differs by 1% on 7 energies (of 339 meV per formula unit on average).", "In undoped crystals, on 33 energies (of 350 meV per formula unit on average), the differences from the RPA are 3% for r²SCAN+rVV10, 5% for r²SCAN, 9% for PBEsol, 6% for LDA and 4% for HSE06.", "A doped cell's stress-free phases are searched twice, the second time harder. So a lower form may remain.", "Another quasi-random arrangement of the dopants changed 36 energies between phases by 5% on average, and 27 meV per formula unit at most."], "energy_over_the_wurtzite_phase_meV_per_formula_unit": {"layered hexagonal (held flat)": {"r²SCAN+rVV10": 185.1, "r²SCAN": 195.3, "PBEsol": 153.4, "LDA": 148.3, "HSE06": 185.9, "methods_agree_on_the_sign": "yes"}, "rock salt": {"r²SCAN+rVV10": 269.9, "r²SCAN": 311.6, "PBEsol": 181.0, "LDA": 164.2, "HSE06": 266.2, "methods_agree_on_the_sign": "yes"}, "zinc blende": {"r²SCAN+rVV10": 59.6, "r²SCAN": 60.0, "PBEsol": 55.2, "LDA": 56.2, "HSE06": 63.7, "methods_agree_on_the_sign": "yes"}}, "lowest_of_these": {"r²SCAN+rVV10": "wurtzite", "r²SCAN": "wurtzite", "PBEsol": "wurtzite", "LDA": "wurtzite", "HSE06": "wurtzite"}, "changes": {"from": "AlN, stress-free", "the layered hexagonal (held flat) phase's energy over the wurtzite phase's, in meV per formula unit": {"r²SCAN+rVV10": -32.3, "r²SCAN": -32.1, "PBEsol": -31.3, "LDA": -32.9, "HSE06": -30.0, "methods_agree_on_the_sign": "yes"}, "the rock salt phase's energy over the wurtzite phase's, in meV per formula unit": {"r²SCAN+rVV10": -31.0, "r²SCAN": -30.6, "PBEsol": -27.7, "LDA": -29.8, "HSE06": -24.2, "methods_agree_on_the_sign": "yes"}, "the zinc blende phase's energy over the wurtzite phase's, in meV per formula unit": {"r²SCAN+rVV10": 11.7, "r²SCAN": 11.7, "PBEsol": 10.7, "LDA": 11.1, "HSE06": 11.4, "methods_agree_on_the_sign": "yes"}, "the wurtzite phase's gap, in eV": {"r²SCAN+rVV10": -3.07, "r²SCAN": -3.08, "PBEsol": -2.54, "LDA": -2.85, "HSE06": -2.81, "methods_agree_on_the_sign": "yes"}, "the wurtzite phase's last filled and first empty levels, in eV": {"HSE06": [0.26, -2.54]}}, "phases": {"wurtzite": {"search": "PET-MAD relaxed 51 starts, of which 51 kept this phase, and r²SCAN+rVV10 refined 2.", "r²SCAN+rVV10": {"a_A": 3.117, "c_A": 4.98, "c_over_a": 1.598, "mean_u": 0.3823, "least_and_most_buckling_of_a_column_A": [0.51, 0.62], "volume_per_cation_site_A3": 20.95, "by_element": {"Al": {"coordination": 4.0, "bond_A": 1.889, "bader_charge_e": 2.5}, "Mg": {"coordination": 4.0, "bond_A": 2.032, "bader_charge_e": 1.69}, "V": {"coordination": 4.0, "bond_A": 1.824, "bader_charge_e": 2.02}, "N": {"coordination": 3.9, "bond_A": 1.891, "bader_charge_e": -2.46}}}, "r²SCAN": {"a_A": 3.12, "c_A": 4.987}, "PBEsol": {"a_A": 3.126, "c_A": 4.989}, "LDA": {"a_A": 3.101, "c_A": 4.949}, "gap_eV": {"r²SCAN+rVV10": 1.82, "r²SCAN": 1.82, "PBEsol": 1.57, "LDA": 1.57, "HSE06": 2.82}}, "layered hexagonal (held flat)": {"r²SCAN+rVV10": {"a_A": 3.3, "c_A": 4.146, "c_over_a": 1.256, "mean_u": 0.5, "least_and_most_buckling_of_a_column_A": [0.0, 0.0], "volume_per_cation_site_A3": 19.55, "by_element": {"Al": {"coordination": 4.7, "bond_A": 1.946, "bader_charge_e": 2.53}, "Mg": {"coordination": 4.9, "bond_A": 2.063, "bader_charge_e": 1.71}, "V": {"coordination": 4.4, "bond_A": 1.881, "bader_charge_e": 2.03}, "N": {"coordination": 4.7, "bond_A": 1.948, "bader_charge_e": -2.48}}}, "r²SCAN": {"a_A": 3.303, "c_A": 4.152}, "PBEsol": {"a_A": 3.311, "c_A": 4.154}, "LDA": {"a_A": 3.286, "c_A": 4.113}, "gap_eV": {"r²SCAN+rVV10": 0.75, "r²SCAN": 0.76, "PBEsol": 0.6, "LDA": 0.58, "HSE06": 1.64}, "last_filled_and_first_empty_levels'_shifts_from_the_wurtzite_phase_eV": {"HSE06": [1.01, -0.17]}}, "rock salt": {"search": "PET-MAD relaxed 51 starts, of which 51 kept this phase, and r²SCAN+rVV10 refined 2.", "r²SCAN+rVV10": {"a_A": 4.048, "volume_per_cation_site_A3": 16.59, "by_element": {"Al": {"coordination": 6.0, "bond_A": 2.019, "bader_charge_e": 2.54}, "V": {"coordination": 5.7, "bond_A": 1.974, "bader_charge_e": 2.08}, "Mg": {"coordination": 6.0, "bond_A": 2.106, "bader_charge_e": 1.71}, "N": {"coordination": 5.9, "bond_A": 2.021, "bader_charge_e": -2.5}}}, "r²SCAN": {"a_A": 4.053}, "PBEsol": {"a_A": 4.059}, "LDA": {"a_A": 4.024}, "gap_eV": {"r²SCAN+rVV10": 0.77, "r²SCAN": 0.79, "PBEsol": 0.61, "LDA": 0.58, "HSE06": 1.54}, "last_filled_and_first_empty_levels'_shifts_from_the_wurtzite_phase_eV": {"HSE06": [0.74, -0.54]}}, "zinc blende": {"search": "PET-MAD relaxed 51 starts, of which 51 kept this phase, and r²SCAN+rVV10 refined 2.", "r²SCAN+rVV10": {"a_A": 4.381, "volume_per_cation_site_A3": 21.02, "by_element": {"Al": {"coordination": 4.0, "bond_A": 1.89, "bader_charge_e": 2.49}, "V": {"coordination": 4.0, "bond_A": 1.82, "bader_charge_e": 2.0}, "Mg": {"coordination": 4.0, "bond_A": 2.028, "bader_charge_e": 1.69}, "N": {"coordination": 3.9, "bond_A": 1.892, "bader_charge_e": -2.45}}}, "r²SCAN": {"a_A": 4.386}, "PBEsol": {"a_A": 4.392}, "LDA": {"a_A": 4.357}, "gap_eV": {"r²SCAN+rVV10": 1.12, "r²SCAN": 1.12, "PBEsol": 0.92, "LDA": 0.89, "HSE06": 2.14}, "last_filled_and_first_empty_levels'_shifts_from_the_wurtzite_phase_eV": {"HSE06": [0.62, -0.06]}}}, "r²SCAN+rVV10_structure_of_the_wurtzite_phase": {"cell_A": [[9.351, 0.0, 0.0], [0.0, 10.797, 0.0], [0.0, 0.0, 9.961]], "fractional_positions": {"Al": "0.0001 0.0008 0.9998; 0.1669 0.2502 0.9990; 0.0006 0.1668 0.2504; 0.1659 0.4150 0.2507; 0.0014 0.0000 0.5005; 0.1680 0.2512 0.5000; 0.0006 0.1674 0.7495; 0.1672 0.4171 0.7495; 0.0006 0.4993 0.9988; 0.1663 0.7502 0.9993; 0.0042 0.6636 0.2525; 0.1654 0.9164 0.2515; 0.9997 0.4986 0.5026; 0.1649 0.7511 0.5013; 0.0005 0.6658 0.7493; 0.1664 0.9174 0.7520; 0.3329 0.0002 0.9979; 0.5005 0.2506 0.0007; 0.3326 0.1676 0.2504; 0.4947 0.4140 0.2512; 0.4984 0.2487 0.5008; 0.3344 0.1646 0.7506; 0.3336 0.4993 0.0006; 0.5001 0.7493 0.9939; 0.3287 0.6642 0.2523; 0.5016 0.9213 0.2524; 0.3312 0.5003 0.5017; 0.4956 0.7529 0.5010; 0.3310 0.6664 0.7487; 0.4992 0.9175 0.7510; 0.6671 0.0007 0.9993; 0.8329 0.2494 0.9987; 0.6668 0.1672 0.2509; 0.8388 0.4139 0.2518; 0.6666 0.9996 0.5015; 0.8334 0.2481 0.5010; 0.6652 0.1655 0.7490; 0.8337 0.4171 0.7491; 0.6664 0.4997 0.9946; 0.8338 0.7504 0.9942; 0.8331 0.9224 0.2529; 0.6685 0.4948 0.5016; 0.8387 0.7535 0.5012; 0.6683 0.6670 0.7479; 0.8344 0.9181 0.7498", "Mg": "0.3324 0.0014 0.5002; 0.4993 0.4161 0.7481", "V": "0.6674 0.6669 0.2485", "N": "0.9987 0.0001 0.1900; 0.1652 0.2501 0.1892; 0.0001 0.1668 0.4408; 0.1642 0.4183 0.4400; 0.9998 0.0009 0.6918; 0.1668 0.2502 0.6916; 0.9997 0.1669 0.9408; 0.1667 0.4172 0.9414; 0.9997 0.5001 0.1900; 0.1661 0.7489 0.1900; 0.9982 0.6644 0.4413; 0.1550 0.9105 0.4370; 0.9997 0.4996 0.6924; 0.1647 0.7513 0.6922; 0.9992 0.6665 0.9416; 0.1647 0.9159 0.9439; 0.3336 0.9985 0.1911; 0.5016 0.2496 0.1917; 0.3322 0.1786 0.4353; 0.5011 0.4189 0.4411; 0.3323 0.9977 0.7054; 0.5001 0.2385 0.6873; 0.3337 0.1677 0.9436; 0.5009 0.4177 0.9554; 0.3315 0.5004 0.1928; 0.5049 0.7458 0.1918; 0.3329 0.6678 0.4402; 0.5117 0.9108 0.4369; 0.3220 0.5061 0.6874; 0.5009 0.7493 0.6907; 0.3333 0.6671 0.9420; 0.5017 0.9151 0.9440; 0.6677 0.0005 0.1897; 0.8330 0.2506 0.1901; 0.6677 0.1660 0.4404; 0.8341 0.4151 0.4397; 0.6680 0.9979 0.6923; 0.8331 0.2501 0.6915; 0.6669 0.1663 0.9410; 0.8331 0.4169 0.9420; 0.6685 0.5060 0.1947; 0.8294 0.7481 0.1929; 0.6683 0.6660 0.4303; 0.8335 0.9172 0.4411; 0.6785 0.5070 0.6859; 0.8343 0.7517 0.6903; 0.6677 0.6669 0.9410; 0.8337 0.9162 0.9418"}}, "run_times": ["one phase's search with PET-MAD, and its r²SCAN+rVV10 relaxations in our DFT code, 6 runs (96 atoms): 74 to 355 s each on 8 vCPUs (AMD EPYC, Intel Xeon).", "one route's r²SCAN+rVV10 relaxations and elastic bands in our DFT code, with starts and steps from PET-MAD (96 atoms): 583 s on 8 vCPUs (Intel Xeon).", "r²SCAN+rVV10 single points in our DFT code, with a search for lower electronic states and Bader charges (96 atoms): 793 s on 8 vCPUs (Intel Xeon).", "the phases, bands and saddle relaxed again in r²SCAN, in our DFT code, with steps from PET-MAD (96 atoms): 500 s on 8 vCPUs (Intel Xeon).", "r²SCAN single points in our DFT code, with a search for lower electronic states (96 atoms): 321 s on 8 vCPUs (AMD EPYC).", "the phases, bands and saddle relaxed again in PBEsol, in our DFT code, with steps from PET-MAD (96 atoms): 362 s on 8 vCPUs (Intel Xeon).", "PBEsol single points in our DFT code, with a search for lower electronic states (96 atoms): 260 s on 8 vCPUs (Intel Xeon).", "the phases, bands and saddle relaxed again in LDA, in our DFT code, with steps from PET-MAD (96 atoms): 426 s on 8 vCPUs (Intel Xeon).", "LDA single points in our DFT code, with a search for lower electronic states (96 atoms): 194 s on 8 vCPUs (AMD EPYC).", "HSE06 single points in our DFT code, with a search for lower electronic states (96 atoms): 4,832 s on 16 vCPUs (Intel Xeon)."]}